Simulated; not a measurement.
{"formula": "AgScSnTe3", "space_group": "Cmcm", "property": "relaxed structure and formation energy", "method": {"name": "r²SCAN+rVV10", "program": "dft"}, "notes": ["A learned potential took the relaxation's first steps, and DFT finished it. No distortion of lower symmetry was looked for, except any that an order of spins or orbitals brings, so the crystal may be unstable against one.", "The hull is built from a list of measured and predicted phases of these elements, in the same method. Most of those were relaxed by a learned potential and then loosely by DFT, which in a few left the potential's cell as it was.", "In our tests the cohesive energies of 22 transition metals missed by 0.4 eV per atom on average, and a compound carries its elements' errors in proportion.", "A label such as Te1 counts that element's sites, in the structure's order.", "The formation energy is relative to fcc Ag, hcp Sc (ferromagnetic in r²SCAN+rVV10, unlike the real metal; the moments lower that metal by about 40 meV per Sc atom), grey Sn and trigonal Te.", "Our list of phases has no other structure of this formula, so none was compared.", "r²SCAN+rVV10 puts Cu's and Ag's filled d levels too high, so such a compound's gap is typically 0.6 to 1.1 eV too narrow, and can close.", "With spin–orbit coupling a gap in r²SCAN+rVV10 is usually too narrow, so it needn't be nearer the real one than the gap without."], "caution": "Some of these results are doubtful; see the notes after them.", "structure": {"cell": {"a": 4.224, "b": 14.292, "c": 10.893}, "sites": [["Ag", "4c", 0, 0.471, 0.25], ["Sc", "4a", 0, 0, 0], ["Sn", "4c", 0, 0.7673, 0.25], ["Te", "4c", 0, 0.096, 0.25], ["Te", "8f", 0, 0.3575, 0.0485]], "relaxed_in": "r²SCAN+rVV10", "before_relaxation": {"source": "a calculated one from the Open Quantum Materials Database", "space_group": "Cmcm", "cell": {"a": 4.214, "b": 14.526, "c": 10.868}, "sites": [["Ag", "4c", 0, 0.4679, 0.25], ["Sc", "4a", 0, 0, 0], ["Sn", "4c", 0, 0.7732, 0.25], ["Te", "4c", 0, 0.0941, 0.25], ["Te", "8f", 0, 0.3564, 0.0439]]}}, "values": {"formation_energy_eV_per_atom": -0.638, "energy_above_hull_meV_per_atom": 80, "cohesive_energy_eV_per_atom": 3.7, "band_gap_eV": 0.18, "gap_is_direct": false, "least_direct_gap_eV": 0.91, "density_g_per_cm3": 6.61, "volume_Å3_per_atom": 27.4, "magnetic_order": "none", "formation_energy_with_spin_orbit_eV_per_atom": -0.628, "band_gap_with_spin_orbit_eV": 0.0, "states_at_fermi_level_with_spin_orbit_per_eV_per_atom": 0.008, "dimensions_of_bonding": 3, "is_polar": false, "nearest_neighbours_Å": {"Ag–Te": 2.73, "Sc–Te": 2.98, "Sn–Te": 3.23}, "neighbours": {"Ag": "4 Te (2 at 2.73 and 2 at 2.77 Å), 4 Sc at 3.47 Å and 2 Sn at 3.60 Å [AgTe₄ tetrahedron, angles 100 to 113°]", "Sc": "6 Te (4 at 2.98 and 2 at 3.05 Å) and 4 Ag at 3.47 Å [ScTe₆ octahedron, angles 81 to 99°]", "Sn": "8 Te (2 at 3.23, 4 at 3.31 and 2 at 3.71 Å) and 2 Ag at 3.60 Å", "Te1": "2 Ag at 2.77 Å (100° apart), 2 Sc at 3.05 Å and 2 Sn at 3.23 Å", "Te2": "1 Ag at 2.73 Å, 2 Sc at 2.98 Å and 3 Sn (2 at 3.31 and 1 at 3.71 Å)"}, "lowest_mixture_of_other_formulas": [{"formula": "Sc2Te3", "space_group": "Fddd", "share_of_atoms": 0.417, "formation_energy_eV_per_atom": -1.442, "structure_is_from": "the Materials Project"}, {"formula": "AgSnTe2", "space_group": "R-3m", "share_of_atoms": 0.333, "formation_energy_eV_per_atom": -0.208, "structure_is_by_analogy": true}, {"formula": "SnTe", "space_group": "Fm-3m", "share_of_atoms": 0.167, "formation_energy_eV_per_atom": -0.283, "structure_is_from": "the Materials Project"}, {"formula": "Ag", "share_of_atoms": 0.083}], "energy_above_that_mixture_meV_per_atom": 80}, "notes_on_the_results": {"notes": ["The values with spin–orbit coupling rest on a further run, with no atom moved. All the others leave it out. The states at the Fermi level that it has with the coupling are averaged over about 0.1 eV, and the mesh of k-points doesn't resolve so few.", "With a gap as narrow as this crystal's, r²SCAN+rVV10 can put the wrong valley lowest, as it does in Ge.", "Through its 4 Te, Ag shares edges with 4 Sc and 3 Sn, and corners with 2 Ag (Ag–Te–Ag 100°) and 4 Sn. Through its 6 Te, Sc shares edges with 4 Ag, 2 Sc and 6 Sn, and corners with 2 Sc (Sc–Te–Sc 127°) and 4 Sn. Through its 8 Te, Sn shares faces with 2 Sn, edges with 3 Ag, 6 Sc and 4 Sn, and corners with 4 Ag and 4 Sc.", "No moments survive from a start with parallel spins.", "The band gap is indirect, from the zone-boundary point k = (0, 1, 0) to the zone-boundary point k = (0.5, 0.5, 0). The least direct gap lies at the zone-boundary point k = (0, 1, 0). Here k is in the reciprocal axes of the conventional cell.", "With spin–orbit coupling any gap is at most 0.02 eV."], "on_the_method": {"known_error": "On compounds with a large volume per atom in our tests, it missed measured formation enthalpies by 0.06 eV per atom and volumes by 1.7% on average. Its competing phases and elements may have used any of our builds. Put on one zero, their energies agreed within 0.13 meV per atom in nine of ten, but about one magnetic run in fifty ended in another state."}}, "run_times": {"relaxation_and_ground_state": ["The learned potential PET-MAD, first guess at the structure, which DFT may not use (12 atoms): 12 s on 4 vCPUs (Intel Xeon).", "r²SCAN+rVV10 single point, 4 runs (12 atoms): from 9 s (48 k-points, light settings) to 22 s (48 k-points, spin-polarised, light settings) on 4 vCPUs (AMD EPYC), summing to 56 s.", "r²SCAN+rVV10 single point (12 atoms, 192 k-points): 7 s on 16 vCPUs (AMD EPYC).", "r²SCAN+rVV10 relaxation, 2 runs (12 atoms): 9 s (144 k-points, 2 steps) and 11 s (108 k-points, 7 steps) on 16 vCPUs (AMD EPYC).", "r²SCAN+rVV10 single point with band energies, 2 runs (12 atoms, 80 k-points): 9 s (bands at 29 k-points) and 11 s (bands at 99 k-points) on 16 vCPUs (AMD EPYC).", "r²SCAN+rVV10+SOC single point with band energies (12 atoms, 48 k-points, bands at 11 k-points): 13 s on 16 vCPUs (AMD EPYC).", "r²SCAN+rVV10+SOC single point with density of states (12 atoms, 81 k-points, 648-point k-mesh for the density of states): 5.6 min on 16 vCPUs (AMD EPYC).", "Together these used 1.8 vCPU-hours."]}}